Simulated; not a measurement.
{"material": "GaN with Lu on 33.3% of the cation sites, as a (0001) film at 0% biaxial strain", "series": ["GaN with 16 X on cation sites, in a cell of 48 formula units, as a film at 0% strain: the element X changes", "GaN with n Lu on cation sites, in a cell of 48 formula units, as a film at 0% strain: the number n changes", "GaN with 16 Lu on cation sites, in a cell of 48 formula units, as a film: the strain changes"], "method": "Plane-wave PAW DFT in our DFT code, with static nuclei, in a neutral periodic cell of 48 formula units, Ga32Lu16N48. Structures were searched with the learned potential PET-MAD, which also proposed the steps, and relaxed on r²SCAN+rVV10's forces at the k-point (¼, ¼, ¼). Values in r²SCAN, PBEsol and LDA are each relaxed again in that functional, on its own lattice, and HSE06's are single points on the r²SCAN+rVV10 structures. Energies, gaps and charges are taken on four k-points that include Γ, after a search for lower electronic states, which also tries spin in the main method, and in the others if the gap is narrow. A gap is between the last filled and the first empty level there, a defect's included. The smooth cutoff is centred at 570 eV, or 510 eV in HSE06. The film is a bulk cell with no surfaces, whose plane is held at this strain from the same composition's stress-free wurtzite phase (positive is tensile). Its height is free. The cations are in one fixed quasi-random arrangement. Coordinations are Hoppe's effective ones, with their weighted bond lengths. The dopants' and vacancies' sites aren't searched again in the reversed state, so it can differ in energy. Uniform reversal is a climbing elastic band on which the columns of atoms along c are held in step. The atoms are otherwise free. A barrier is its top over the starting state. That top wasn't tested for a second unstable direction, so a lower way may lie beside it. The polarisation is half the charge that a reversal moves along c, by Berry phases. Those phases, and the images' and the reversed state's energies, are at (¼, ¼, ¼). The steepest slope is the field along c at which the band's own path would run downhill throughout. Nothing is relaxed in a field, so it only estimates the intrinsic coercive field. Real films switch by nuclei and moving walls, at lower fields. The free path holds no atoms, and its barrier depends on the cell's size. It was searched with PET-MAD, on which its way between the saddles rests. The other methods have only the saddle that is highest in the main one.", "known_errors": ["The checks against measurements give mean differences, for r²SCAN+rVV10 unless another method is named. Our marks were set beforehand. A value's is in brackets, and changes between compositions or stresses have to be within 50% of their size, with 80% going the right way.", "The polarisation, against the remanent one of AlScN, AlBN, AlYN, AlGdN, GaScN and ZnMgO films: 7% off on 15 values (mark 10%); the changes are 37% off; 6 of 6 go the right way. This met our marks.", "The steepest slope of a uniform reversal's energy against its polarisation, in stress-free cells, against alloy films' coercive fields: 4.0 times as large on 9 values (mark 50%). This missed our marks. In clamped AlScN it's 6 times. Films switch by nuclei and moving walls.", "That slope's relative changes, against those of coercive fields: the changes are 39% off; 12 of 14 go the right way. This met our marks.", "Barriers have no measured values. Other dopants weren't checked, nor the effects of vacancies.", "VASP's r²SCAN+rVV10 differs by 1% on 6 barriers (of 228 meV per formula unit on average).", "In undoped crystals, on 24 barriers (of 409 meV per formula unit on average), the differences from the RPA are 3% for r²SCAN+rVV10, 4% for r²SCAN, 8% for PBEsol, 4% for LDA and 2% for HSE06.", "The free path is searched twice, the second time harder, and the lower sound one is kept. ", "Our DFT code warns that the Berry phases' mesh is coarse, but 2×2×4 k-points changed 7 polarisations by 0.2% at most.", "Another quasi-random arrangement of the dopants changed 12 uniform barriers by 4% on average, and 19 meV per formula unit at most."], "starting_state": {"r²SCAN+rVV10": {"a_A": 3.358, "c_A": 5.262, "c_over_a": 1.567, "mean_u": 0.3874, "least_and_most_buckling_of_a_column_A": [0.39, 0.7], "volume_per_cation_site_A3": 25.69, "by_element": {"Ga": {"coordination": 4.0, "bond_A": 1.969, "bader_charge_e": 1.63}, "Lu": {"coordination": 4.0, "bond_A": 2.168, "bader_charge_e": 1.94}, "N": {"coordination": 3.7, "bond_A": 2.012, "bader_charge_e": -1.73}}, "mean_stress_in_the_plane_GPa": 0.0}, "gap_eV": {"r²SCAN+rVV10": 2.42, "HSE06": 3.22}}, "uniform_reversal": {"by the layered hexagonal structure": {"motion": "Each buckled layer flattens, and buckles the other way.", "barrier_meV_per_formula_unit": {"r²SCAN+rVV10": 342.3, "r²SCAN": 342.1, "PBEsol": 323.5, "LDA": 338.0, "HSE06": 358.5}, "polarisation_uC_per_cm2": {"r²SCAN+rVV10": 111.5, "r²SCAN": 111.4, "PBEsol": 111.7, "LDA": 113.8}, "steepest_slope_as_a_field_there_and_back_MV_per_cm": {"r²SCAN+rVV10": [28.2, 28.2], "r²SCAN": [28.2, 28.4], "PBEsol": [26.4, 26.5], "LDA": [27.8, 27.9]}, "reversed_state's_energy_meV_per_formula_unit": {"r²SCAN+rVV10": 1.5, "r²SCAN": 1.6, "PBEsol": 1.4, "LDA": 1.5}, "r²SCAN+rVV10": {"anions'_mean_travel_against_the_cations_A": 1.184, "effective_charge_of_an_anion_over_that_travel_e": -3.02, "images": {"charge_switched_uC_per_cm2": [0.0, 5.5, 17.8, 37.7, 60.9, 85.9, 111.9, 137.2, 162.0, 185.2, 205.1, 217.4, 222.9], "energy_meV_per_formula_unit": [0.0, 11.4, 52.2, 135.1, 235.1, 313.1, 342.1, 314.4, 238.0, 138.0, 54.6, 13.2, 1.5], "largest_force_left_eV_per_A": 0.08}}, "top": {"r²SCAN+rVV10": {"a_A": 3.358, "c_A": 5.013, "c_over_a": 1.493, "mean_u": 0.5005, "least_and_most_buckling_of_a_column_A": [-0.01, 0.01], "volume_per_cation_site_A3": 24.47, "by_element": {"Ga": {"coordination": 3.1, "bond_A": 1.88, "bader_charge_e": 1.65}, "Lu": {"coordination": 4.2, "bond_A": 2.146, "bader_charge_e": 1.93}, "N": {"coordination": 3.0, "bond_A": 1.931, "bader_charge_e": -1.75}}, "mean_stress_in_the_plane_GPa": -16.8}, "gap_eV": {"r²SCAN+rVV10": 1.91, "HSE06": 2.71}}}}, "lowest_free_path_found": {"search": "PET-MAD relaxed 10 paths, towards 1 reversed state. The one that was kept, by its r²SCAN+rVV10 top, began as the route by the layered hexagonal structure, taken by single columns. It has 18 high summits in PET-MAD, of which r²SCAN+rVV10 refined 1.", "barrier_meV_per_formula_unit": {"r²SCAN+rVV10": 74.0, "r²SCAN": 68.8, "PBEsol": 69.8, "LDA": 75.3, "HSE06": 63.4}, "r²SCAN+rVV10": {"barrier_eV_per_cell": 3.55, "barrier_over_the_lowest_uniform_one": 0.22, "columns_at_the_top": {"under a fifth of the way": 9, "on their way": 1, "over four fifths of the way": 14}}, "top": {"r²SCAN+rVV10": {"a_A": 3.358, "c_A": 5.346, "c_over_a": 1.592, "mean_u": 0.5237, "least_and_most_buckling_of_a_column_A": [-0.75, 0.69], "volume_per_cation_site_A3": 26.1, "by_element": {"Ga": {"coordination": 3.9, "bond_A": 1.956, "bader_charge_e": 1.63}, "Lu": {"coordination": 4.1, "bond_A": 2.179, "bader_charge_e": 1.96}, "N": {"coordination": 3.7, "bond_A": 2.004, "bader_charge_e": -1.74}}, "mean_stress_in_the_plane_GPa": -0.8}, "gap_eV": {"r²SCAN+rVV10": 2.09, "HSE06": 2.87}}}, "changes": {"from": "GaN with Lu on 33.3% of the cation sites, stress-free", "the barrier to uniform reversal by the layered hexagonal structure, in meV per formula unit": {"r²SCAN+rVV10": 105.2, "r²SCAN": 95.1, "PBEsol": 106.0, "LDA": 116.1, "HSE06": 111.9, "methods_agree_on_the_sign": "yes"}, "the barrier on the lowest free path found, in meV per formula unit": {"r²SCAN+rVV10": 2.1, "r²SCAN": 0.2, "PBEsol": 1.7, "LDA": 3.5, "HSE06": 0.5, "methods_agree_on_the_sign": "too close to tell"}, "the polarisation that reverses by the layered hexagonal structure, in μC/cm²": {"r²SCAN+rVV10": 0.1, "r²SCAN": 0.1, "PBEsol": 0.0, "LDA": 0.0, "methods_agree_on_the_sign": "too close to tell"}}, "r²SCAN+rVV10_structure_at_the_top_by_the_layered_hexagonal_structure": {"cell_A": [[10.073, 0.0, 0.0], [0.0, 11.632, 0.0], [0.0, 0.0, 10.026]], "fractional_positions": {"Ga": "0.0019 0.0260 0.9672; 0.1609 0.2538 0.9608; 0.9994 0.1585 0.2447; 0.9894 0.0032 0.4749; 0.1570 0.2514 0.4803; 0.9878 0.1726 0.6975; 0.1526 0.4186 0.7123; 0.9991 0.6802 0.2102; 0.1607 0.9259 0.2312; 0.9854 0.4999 0.4668; 0.9936 0.6694 0.7262; 0.1600 0.9241 0.7129; 0.3308 0.1639 0.2191; 0.4983 0.3982 0.2324; 0.5109 0.2439 0.4840; 0.3359 0.4938 0.9721; 0.5042 0.7319 0.9661; 0.5060 0.9198 0.2235; 0.5118 0.7487 0.4775; 0.5098 0.9112 0.7174; 0.8368 0.2519 0.9817; 0.6685 0.1581 0.2169; 0.6753 0.9961 0.4761; 0.8254 0.2464 0.4627; 0.6777 0.1636 0.7331; 0.8366 0.4159 0.7179; 0.6621 0.4968 0.9825; 0.8386 0.9252 0.2116; 0.6724 0.4983 0.4670; 0.8290 0.7526 0.4727; 0.6830 0.6702 0.7197; 0.8406 0.9231 0.7288", "Lu": "0.1598 0.4071 0.2249; 0.9978 0.4960 0.9660; 0.1681 0.7624 0.9693; 0.1544 0.7529 0.4712; 0.3357 0.9980 0.9755; 0.5015 0.2528 0.9759; 0.3419 0.0041 0.4669; 0.3260 0.1698 0.7212; 0.5144 0.4180 0.7202; 0.3372 0.6632 0.2224; 0.3344 0.4871 0.4736; 0.3363 0.6678 0.7204; 0.6666 0.9971 0.9670; 0.8290 0.4102 0.2262; 0.8301 0.7590 0.9667; 0.6704 0.6669 0.2278", "N": "0.9972 0.0014 0.2327; 0.1652 0.2262 0.2381; 0.9917 0.1669 0.4769; 0.1394 0.4126 0.4532; 0.0002 0.0096 0.7101; 0.1414 0.2607 0.7044; 0.9990 0.1840 0.9661; 0.1819 0.4103 0.9863; 0.9942 0.5227 0.2041; 0.1591 0.7625 0.2231; 0.9770 0.6576 0.4878; 0.1528 0.9320 0.4625; 0.9957 0.5020 0.7314; 0.1528 0.7611 0.7174; 0.0014 0.6700 0.9501; 0.1487 0.9380 0.9822; 0.3389 0.0004 0.2253; 0.4981 0.2373 0.2141; 0.3349 0.1871 0.4900; 0.5233 0.4034 0.4937; 0.3359 0.9844 0.7188; 0.5184 0.2384 0.7435; 0.3157 0.1740 0.9512; 0.5000 0.4291 0.9563; 0.3453 0.4818 0.2448; 0.5009 0.7654 0.2333; 0.3453 0.6718 0.4731; 0.5214 0.9097 0.4856; 0.3172 0.4874 0.7013; 0.5237 0.7485 0.7108; 0.3409 0.6535 0.9694; 0.4990 0.8873 0.9562; 0.6687 0.9960 0.2132; 0.8342 0.2296 0.2390; 0.6655 0.1572 0.4611; 0.8310 0.4115 0.4597; 0.6727 0.0013 0.7306; 0.8276 0.2545 0.7058; 0.6843 0.1716 0.9890; 0.8148 0.4092 0.9852; 0.6456 0.4867 0.2348; 0.8456 0.7667 0.2088; 0.6728 0.6635 0.4584; 0.8338 0.9140 0.4811; 0.6926 0.5132 0.7144; 0.8357 0.7595 0.7316; 0.6606 0.6537 0.9884; 0.8550 0.9363 0.9602"}}, "run_times": ["one route's r²SCAN+rVV10 relaxations and elastic bands in our DFT code, with starts and steps from PET-MAD (96 atoms): 1,003 s on 8 vCPUs (AMD EPYC 9755).", "a search for paths with PET-MAD, and its r²SCAN+rVV10 saddles in our DFT code, 2 runs (96 atoms): 2,223 to 6,751 s each on 16 vCPUs (AMD EPYC 9755, Intel Xeon 6975P-C).", "r²SCAN+rVV10 single points in our DFT code, with a search for lower electronic states and Bader charges (96 atoms): 668 s on 8 vCPUs (AMD EPYC 9755).", "the phases, bands and saddle relaxed again in r²SCAN, in our DFT code, with steps from PET-MAD (96 atoms): 1,139 s on 8 vCPUs (AMD EPYC 9755).", "r²SCAN single points in our DFT code, with a search for lower electronic states (96 atoms): 115 s on 8 vCPUs (AMD EPYC 9755).", "the phases, bands and saddle relaxed again in PBEsol, in our DFT code, with steps from PET-MAD (96 atoms): 637 s on 8 vCPUs (AMD EPYC 9755).", "PBEsol single points in our DFT code, with a search for lower electronic states (96 atoms): 140 s on 8 vCPUs (AMD EPYC 9755).", "the phases, bands and saddle relaxed again in LDA, in our DFT code, with steps from PET-MAD (96 atoms): 968 s on 8 vCPUs (AMD EPYC 9755).", "LDA single points in our DFT code, with a search for lower electronic states (96 atoms): 88 s on 8 vCPUs (AMD EPYC 9755).", "HSE06 single points in our DFT code, with a search for lower electronic states (96 atoms): 38 s on one H100.", "r²SCAN+rVV10 single points in our DFT code, with a search for lower electronic states and Berry phases (96 atoms): 281 s on 8 vCPUs (AMD EPYC 9755).", "r²SCAN single points in our DFT code, with a search for lower electronic states and Berry phases (96 atoms): 277 s on 8 vCPUs (AMD EPYC 9755).", "PBEsol single points in our DFT code, with a search for lower electronic states and Berry phases (96 atoms): 236 s on 8 vCPUs (AMD EPYC 9755).", "LDA single points in our DFT code, with a search for lower electronic states and Berry phases (96 atoms): 214 s on 8 vCPUs (AMD EPYC 9755)."]}